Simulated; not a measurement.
{"formula": "CuZn2InS4", "space_group": "I-42m", "property": "point defect", "of": {"defect": "Zn on In's site"}, "method": {"name": "r²SCAN supercell at one k-point, searched from several starting structures in PBEsol, corrected for its size, and set against HSE06's band edges", "program": "VASP 6.6.1, with our DFT code for the band edges and the permittivity, and pydefect 0.10.1 for the correction", "known_error": "This sort of defect wasn't checked systematically, but donors' levels deeper than 0.1 eV were 0.4 eV from measured ones on average, and anion vacancies' 0.6 eV, and localised holes were up to 0.8 eV too deep; formation energies were 0.5 eV off for Schottky and Frenkel pairs, nearly all in halides, and a like calculation of neutral oxygen vacancies was 0.8 eV off."}, "notes": ["Charges from +1 to −1 were calculated, in a supercell of 48 atoms whose images lie 10.2 Å apart. There, at one mean-value k-point, away from Γ, VASP relaxed seven defect structures with PBEsol, and then, with r²SCAN, the best at each charge that the defect held. A relaxation stops, often at its first step in the second functional, once it is predicted to gain under 4 meV more in the first or 8 meV in the second, and that gain is counted. One that runs out of steps may have up to 50 meV left. The size correction (after Kumagai and Oba) uses a static permittivity of 9.5 to 9.8 by axis.", "Only the nearest neighbours are listed, so longer bonds may be left out.", "The remaining notes are on the crystal's structure and ground state.", "r²SCAN puts Cu's and Ag's filled d levels too high, so such a compound's gap is typically 0.6 to 1.1 eV too narrow, and can close."], "caution": "Some of these results are doubtful; see the notes after them.", "structure": {"cell": {"a": 5.454, "c": 10.958}, "sites": [["Cu", "2a", 0, 0, 0], ["Zn", "4d", 0, 0.5, 0.25], ["In", "2b", 0, 0, 0.5], ["S", "8i", 0.2362, 0.2362, 0.1286]], "relaxed_in": "r²SCAN", "starting_structure": "a calculated one from the Materials Project"}, "values": {"host_band_gap_eV": 2.04, "stable_charges": [0, -1], "further_charges_may_be_stable": true, "transition_levels": [{"charges": "0/-1", "above_valence_band_eV": 0.39, "below_conduction_band_eV": 1.66, "kind": "hole localised at the defect"}], "formation_energy_with_fermi_level_at_valence_band_top_eV": {"0": 0.79, "-1": 1.17}, "formation_energy_with_fermi_level_in_mid_gap_eV": 0.15, "growth_for_these_energies": {"favours_the_defect": "most", "chemical_potentials_from_elements_at_0_K_eV": {"Zn": -1.32, "In": -1.27}, "in_equilibrium_with": ["solid ZnS from the Materials Project", "solid CuInS₂ from the Materials Project", "solid Cu₂InS₃ from Alexandria"]}, "opposite_growth": {"chemical_potentials_from_elements_at_0_K_eV": {"Zn": -0.81, "In": -0.25}, "in_equilibrium_with": ["solid ZnS from the Materials Project", "solid InS from the Materials Project"], "adds_to_formation_energy_eV": 0.51}, "unpaired_electrons": {"0": 1, "-1": 0}, "capture_of_a_carrier": {"charge_before": 0, "captures": "electron", "zero_phonon_line_eV": 1.66, "relaxation_energy_eV": 0.11, "mean_phonon_energy_meV": null, "huang_rhys_factor": null, "classical_barrier_to_nonradiative_capture_eV": null, "emission_peak_if_radiative_eV": 1.55, "emission_width_at_300_K_eV": 0.18}}, "ground_state": {"method": "r²SCAN", "program": "our DFT code", "energy_above_hull_meV_per_atom": 5, "magnetic_order": "none"}, "notes_on_the_results": {"notes": ["Aligned by the mean electrostatic potential, HSE06's valence-band top lies 0.67 eV below r²SCAN's, and its conduction-band bottom 0.16 eV above r²SCAN's, whose gap is 1.21 eV with the supercell's settings. Unless it is said below, a deep level stays put while those edges move, so its depth changes by that edge's shift.", "At the level (0/−1) the hole is localised on and around one Cu (one with 4 S neighbours). Its energy is taken from the orbital that it empties, in the distorted cell with that orbital filled, since r²SCAN would spread it out, and moves with the valence-band top from r²SCAN to HSE06. It isn't known whether the defect can turn positive, since no starting structure put a second hole into the first one's distortion.", "At a charge of −1, it has 4 S at 2.36 Å, where In had 4 S at 2.48 Å. At a charge of 0 the defect has the localised hole. 31% of its orbital is on one Cu, with 30% on another Cu and 6% on one S, up to 6.7 Å away. The first Cu's 4 bonds to S, of 2.32 Å, change by between −0.01 and +0.02 Å.", "These energies put the crystal 5 meV per atom above its competing phases of other formulas, which is within the functional's error, so it is taken as level with them, which narrows the chemical potentials' range or fixes them.", "At a charge of 0 the defect can capture an electron from the conduction-band bottom, which frees 1.66 eV. The atoms then move, by 0.8 amu^½ Å in mass-weighted distance, and give 0.11 eV to phonons, so the emission peaks at 1.55 eV. Of that relaxation, 0.08 eV is the correction for the cell's size, mostly for the ions' polarisation beyond it. The motion and its forces are only those within the cell. They relax too little within the cell for the phonons' energy to be told from noise, but by a classical estimate the band is 0.18 eV wide at half its height at 300 K. As it came, that energy is 26 meV, for a Huang–Rhys factor of 4.2, which is only for information. The two states' parabolas cross 5.4 eV up, which is the classical barrier to capture without light. Any error in HSE06's gap passes into these energies. With so little relaxation the barrier can't be told from noise either. In our tests in GaN, this method's emission peaks were 0.15 to 0.9 eV too low.", "With the Fermi level less than 0.87 eV below the conduction-band bottom its energy is below zero, so it would form until it had pushed the Fermi level back."]}, "run_times": {"this_property": ["Our DFT code, r²SCAN single point (8 atoms, 75 k-points): 5 s on 4 vCPUs (Intel Xeon 6975P-C).", "Our DFT code, HSE06 single point (8 atoms, 5×5×5 k-mesh): 33 s on 16 vCPUs (AMD EPYC).", "Our DFT code, r²SCAN single point with band energies (8 atoms, 147 k-points, bands at 4 k-points): 5 s on 4 vCPUs (Intel Xeon 6975P-C).", "Our DFT code, r²SCAN DFPT Γ-point phonons, permittivity and Born charges with their ground state (8 atoms, 147 k-points, further k-points of its own for the field's response): 79 s on 4 vCPUs (Intel Xeon 6975P-C).", "pydefect, finite-size charge corrections, 10 runs: 2 s each on 4 vCPUs, summing to 20 s.", "Its runs, timed or not, include those on the perfect crystal, and any on an element, but not those behind its hull of competing phases."]}}